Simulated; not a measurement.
{"formula": "Zn2Si2As3P", "space_group": "C2", "property": "large polarons", "method": {"name": "r²SCAN, by Fröhlich's model and Feynman's solution of it, from the band masses, the Born charges and the vibrations at Γ", "program": "dft", "known_error": "In our tests on six simple semiconductors and halides, the electrons' coupling lay within 20% of the value that follows from measurements in five (listed by Devreese, arXiv:cond-mat/0004497) and was half of it in CuCl (whose measured phonon we took from memory), and holes, edges of d or f bands and compounds of Pb, Bi or Po weren't tested."}, "notes": ["Spin–orbit coupling is left out. Where an edge is made of the levels of As, other than s levels, it can change that carrier's mass severalfold, and the other values change with the mass.", "Masses are in electron masses, at the polar phonons' energy from each band edge, and α is the Fröhlich coupling. The model leaves out short-range forces, which can trap a carrier whatever its α.", "Here k is in the reciprocal vectors of the cell that is given.", "The remaining notes are on the crystal's structure and ground state.", "The gap in r²SCAN is typically 20 to 30% too narrow, by our tests."], "caution": "Some of these results are doubtful; see the notes after them.", "values": {"electron_frohlich_coupling": null, "electron_polaron_binding_meV": null, "electron_polaron_mass_m_e": null, "hole_frohlich_coupling": 0.135, "hole_polaron_binding_meV": 5.4, "hole_polaron_mass_m_e": 0.32, "mean_longitudinal_polar_phonon_meV": 40}, "structure": {"cell": {"a": 12.112, "b": 5.557, "c": 5.537, "beta": 116.85}, "sites": [["Zn", "4c", 0.1212, 0, 0.8621], ["Si", "4c", 0.1232, 0.514, 0.3786], ["As", "2a", 0, 0.2726, 0], ["As", "4c", 0.2499, 0.7599, 0.2611], ["P", "2b", 0, 0.74, 0.5]], "relaxed_in": "r²SCAN", "starting_structure": "a calculated one from the Materials Project"}, "ground_state": {"method": "r²SCAN", "program": "dft", "energy_above_hull_meV_per_atom": 4, "magnetic_order": "none"}, "notes_on_the_results": {"notes": ["ε∞ is 10.58 and ε₀ is 12.3, and 1/ε∞ − 1/ε₀, as a mean over directions, is 0.0129. The longitudinal polar modes that screen most lie between 26 and 58 meV.", "Electrons, at Γ: the conductivity mass is 0.36, and α uses ⟨√m⟩² = 0.40. Summed over the polar modes, α is 0.15, and with a mean phonon of 40 meV the length √(ħ/2mω) is 15.4 Å. The polaron is bound by 6.1 meV, and its mass is 0.37. With the band's anisotropy, the coupling adds to the polaron's mass, to first order, as α = 0.18 would in a round band. By direction and band, the masses run from about 0.25 to 1.4 or more, so one mass stands for them only roughly. None of these numbers for the electrons counts as a value, since in r²SCAN another valley at a point near k = (0.87, 0, 0.13), or a flat stretch of the band, lies within 0.05 eV of their edge, and the model leaves that out.", "Holes, at Γ: the conductivity mass is 0.31, and α uses ⟨√m⟩² = 0.31. Summed over the polar modes, α is 0.14, and with a mean phonon of 40 meV the length √(ħ/2mω) is 17.7 Å. The polaron is bound by 5.4 meV, and its mass is 0.32. With the band's anisotropy, the coupling adds to the polaron's mass, to first order, as α = 0.16 would in a round band. By direction and band, the masses run from about 0.11 to 0.97 or more, so one mass stands for them only roughly.", "Each band within 0.12 eV of an edge is calculated out to 0.4 Å⁻¹ from it, and interpolated smoothly between the calculated directions. The conductivity mass is from the carriers' mean squared speed in those bands, by Boltzmann's weights. Their kT is set to two fifths of the phonons' energy, so that a parabolic band's current would be carried at that energy.", "For the coupling and the range of masses, a band is taken as a parabola in each direction, which understates α and the polaron's mass where it flattens further out. Where it doesn't reach the phonons' energy, the parabola is fitted where it comes nearest to that, and is rough. In the coupling, a split-off band counts by its Boltzmann factor at 300 K, or is left out if it's over 0.04 eV away and flat in some direction. A polaron's mass is the conductivity mass times the factor that Feynman's whole solution gives for the ellipsoid that best fits its band.", "With so narrow a calculated gap, ε∞ and a light band's mass can be far off, and the polarons' values with them."]}, "run_times": {"this_property": ["r²SCAN DFPT Γ-point phonons, permittivity and Born charges with their ground state (8 atoms, 128 k-points, 9×9×9 k-mesh for the density and further k-points of its own for the field's response): 88 s on 16 vCPUs (AMD EPYC).", "r²SCAN single point with band energies, 4 runs (8 atoms, 60 k-points): from 11 s (bands at 8 k-points) to 21 s (bands at 105 k-points) on 4 vCPUs (AMD EPYC), summing to 54 s.", "Together these used 27 vCPU-minutes."]}}